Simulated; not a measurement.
{"formula": "Bi4Ge3O12", "space_group": "I-43d", "property": "point defect", "of": {"defect": "Sn on Bi's site"}, "method": {"name": "r²SCAN supercell at one k-point, searched from several starting structures in PBEsol, relaxed in VASP, given its energies by single points in our DFT code, corrected for its size, and set against HSE06's band edges", "program": "VASP 6.6.1 for the supercells' structures, with our DFT code for their energies, our DFT code for the band edges and the permittivity, and pydefect 0.10.1 for the correction", "known_error": "Twenty donors' levels were 0.15 eV from measured ones on average, but the seven deeper than 0.1 eV were 0.4 off and the worst 1.4; formation energies were 0.5 eV off for Schottky and Frenkel pairs, nearly all in halides, and a like calculation of neutral oxygen vacancies was 0.8 eV off. All those tests but the oxygen vacancies' had VASP's energies for the supercells, and not our DFT code's. The cells weren't relaxed again in our DFT code, which would usually change the energies only slightly. A capture's relaxation and emission peak are more sensitive to that."}, "notes": ["The remaining notes are on the crystal's structure and ground state.", "With spin–orbit coupling a gap in r²SCAN is usually too narrow, so it needn't be nearer the real one than the gap without."], "caution": "Some of these results are doubtful; see the notes after them.", "values": {"host_band_gap_eV": 4.96, "stable_charges": [1, 0, -1], "transition_levels": [{"charges": "+1/0", "above_valence_band_eV": 2.15, "below_conduction_band_eV": 2.81}, {"charges": "0/-1", "above_valence_band_eV": 2.33, "below_conduction_band_eV": 2.63}], "formation_energy_with_fermi_level_at_valence_band_top_eV": {"+1": -0.61, "0": 1.54, "-1": 3.87}, "formation_energy_with_fermi_level_in_mid_gap_eV": 1.39, "growth_for_these_energies": {"favours_the_defect": "most", "chemical_potentials_from_elements_at_0_K_eV": {"Sn": -0.91, "Bi": 0.0}, "in_equilibrium_with": ["elemental Bi", "solid GeO₂ from the Materials Project", "solid SnO₂ from the Materials Project"]}, "unpaired_electrons": {"+1": 0, "0": 1, "-1": 0}, "capture_of_a_carrier": {"charge_before": 0, "captures": "electron", "zero_phonon_line_eV": 2.63, "relaxation_energy_eV": 1.07, "mean_phonon_energy_meV": 54, "huang_rhys_factor": 20.1, "classical_barrier_to_nonradiative_capture_eV": 0.56, "emission_peak_if_radiative_eV": 1.55, "emission_width_at_300_K_eV": 0.64}}, "structure": {"cell": {"a": 10.543}, "sites": [["Bi", "16c", 0.0865, 0.0865, 0.0865], ["Ge", "12a", 0.375, 0, 0.25], ["O", "48e", 0.0383, 0.1238, 0.6804]], "relaxed_in": "r²SCAN", "starting_structure": "a measured one from the Crystallography Open Database"}, "ground_state": {"method": "r²SCAN", "program": "our DFT code", "energy_above_hull_meV_per_atom": 0, "magnetic_order": "none"}, "notes_on_the_results": {"notes": ["Charges from +1 to −1 were calculated, in a supercell of 76 atoms whose images lie 10.5 Å apart. There, at one k-point, VASP relaxed seven defect structures with PBEsol, and then, with r²SCAN, the best at each charge that the defect held. A relaxation stops, often at its first step in the second functional, once it is predicted to gain under 4 meV more in the first or 8 meV in the second, and that gain is counted. One that runs out of steps may have up to 50 meV left. The size correction (after Kumagai and Oba) uses a static permittivity of 15.5.", "Aligned by the mean electrostatic potential, HSE06's valence-band top lies 0.51 eV below r²SCAN's, and its conduction-band bottom 0.27 eV above r²SCAN's, whose gap is 4.17 eV with the supercell's settings. These values leave out spin–orbit coupling, which narrows the ground state's gap by 0.47 eV. Unless it is said below, a deep level stays put while those edges move, so its depth changes by that edge's shift.", "The formation energies and levels are from single points in our DFT code with r²SCAN, at the same k-point, on the structures that VASP relaxed: the perfect cell's and the defect's at charges of +1, 0 and −1. The elements' energies are our DFT code's too, as the chemical potentials are. The structures, the spins, the orbitals that decide which states count and the relaxation that follows a capture are VASP's. So are r²SCAN's own gap and band edges above, and the energy by which the perfect crystal traps a carrier, which therefore compares only roughly with the energies here.", "At a charge of −1, it has 6 O at 2.20 to 2.70 Å, where Bi had 6 O at 2.18 to 2.61 Å. At a charge of 0, with one unpaired electron and 47% of the atoms' spin on one Sn, it has 6 O at 2.08 to 2.53 Å, where Bi had 6 O at 2.18 to 2.61 Å. At a charge of +1, it has 6 O at 2.04 to 2.25 Å, where Bi had 6 O at 2.18 to 2.61 Å.", "At a charge of 0 the defect can capture an electron from the conduction-band bottom, which frees 2.63 eV. The atoms then move, by 3.6 amu^½ Å in mass-weighted distance, and give 1.07 eV to phonons, so the emission peaks at 1.55 eV. Of that relaxation, 0.32 eV is the correction for the cell's size, mostly for the ions' polarisation beyond it. The motion and its forces are only those within the cell. By the forces that set off that motion, the phonons' mean energy is 54 meV, and so the Huang–Rhys factor is 20. That makes the band 0.57 eV wide at half its height in the cold, and 0.64 eV at 300 K. The two states' parabolas cross 0.56 eV up, which is the classical barrier to capture without light. Any error in HSE06's gap passes into these energies. Stiff modes rule the phonons' mean energy, so the Huang–Rhys factor is a lower bound. The electron is taken from its band's edge, though by this method it first traps itself in this crystal, by 0.43 eV, which would lower the zero-phonon line by as much. In our tests in GaN, this method's emission peaks were 0.15 to 0.9 eV too low.", "O₂ is taken as no richer than at 1000 K and 1 bar, and all else is at 0 K. With the Fermi level less than 0.61 eV above the valence-band top, or less than 1.09 eV below the conduction-band bottom, its energy is below zero, so it would form until it had pushed the Fermi level back.", "The charge 0 is stable by only 0.09 eV, which is within this method's error, so it may not be stable at all. Only the nearest neighbours are listed, so longer bonds may be left out. In such a compound of Bi, HSE06's gap may be too wide as well as too narrow, and the levels' depths err with it. The edges' error also passes into the formation energies of charged states, and of those with a shallow or localised carrier.", "The remaining notes are on the crystal's structure and ground state.", "The ground state's band edges weren't searched for again with spin–orbit coupling, so its gap with that may be too wide.", "Without spin–orbit coupling, a wide gap in r²SCAN of an oxide of Bi is typically within about 10% of the measured edge of absorption."]}, "run_times": {"this_property": ["Our DFT code, HSE06 single point with band energies (38 atoms, 2×2×2 k-mesh, bands at 2 k-points): 2.6 min on 16 vCPUs (Intel Xeon).", "Our DFT code, r²SCAN single point with band energies (38 atoms, 32 k-points, bands at 4 k-points): 48 s on 4 vCPUs (Intel Xeon).", "Our DFT code, r²SCAN DFPT Γ-point phonons, permittivity and Born charges with their ground state (38 atoms, 3×3×3 k-mesh): 12 min on 16 vCPUs (Intel Xeon).", "pydefect, finite-size charge corrections, 8 runs: 2 to 3 s each on 4 vCPUs (Intel Xeon), summing to 17 s.", "Our DFT code, r²SCAN single point, 4 runs (76 atoms, 1 k-point): from 93 s (charged cell) to 7.2 min (spin-polarised) on 4 vCPUs (Intel Xeon), summing to 12 min.", "Its runs, timed or not, include those on the perfect crystal, and any on an element, but not those behind its hull of competing phases."]}}